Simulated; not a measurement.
{"title": "an adsorbed NiF taking F from the terrace, and leaving as NiF₂, on Ni(111) with 4 F on the cell's terrace", "sort": "a metal adatom's uptake of a ligand, and its desorption", "process": "chemical etching, by neutral molecules or atoms in a vacuum, with no ions, light or solvent", "equation": "*NiF + *F → NiF₂(g)", "notation": "A star marks an atom or group that is bound to the metal, and (g) one molecule in the gas. The adatom is written with every ligand that touches it, whether or not that also touches the terrace.", "surface": "Ni(111), with one Ni adatom as *NiF, and 4 further F on the terrace in each cell (4.8 per nm²). A learned potential relaxed 240 arrangements, and DFT 3 of the lowest that have just those ligands on the adatom, a further F near it and a whole terrace. The lowest that kept those ligands and the terrace in DFT is used, and another form may be lower.", "series": [{"series": "A metal's adatom takes a ligand from the terrace and desorbs (the element that it takes: F; the atoms of that element that it already has: 1; its other ligands, which are O atoms: 0; the atoms of that element on the cell's terrace: 4)", "what_changes": "the metal and its face", "here": "Ni on Ni(111)"}, {"series": "A metal's adatom takes a ligand from the terrace and desorbs (the metal and its face: Ni on Ni(111); the atoms of that element that it already has: 1; its other ligands, which are O atoms: 0; the atoms of that element on the cell's terrace: 4)", "what_changes": "the element that it takes", "here": "F"}, {"series": "A metal's adatom takes a ligand from the terrace and desorbs (the metal and its face: Ni on Ni(111); the element that it takes: F; the atoms of that element that it already has: 1; its other ligands, which are O atoms: 0)", "what_changes": "the atoms of that element on the cell's terrace", "here": 4}], "method": {"slab": "The slab was cut from the bulk crystal, with 4 atomic layers. The lowest 2 are held at the bulk's places. For this record DFT relaxed all but the 32 held atoms of the slab's 70 (Ni₆₅F₅), in a periodic cell of 9.80 by 9.80 Å at 120° (0.83 nm²) that is 20 Å high.", "dft": "Plane-wave PAW DFT, with a cutoff of 570 eV (around which the plane waves fade out), a 3×3 mesh of k-points shifted from Γ by 0.5 and 0.5 of a step, Gaussian smearing of 0.2 eV and a dipole correction. Each gas is one molecule in a box, at the same cutoff. Structures were converged on r²SCAN+rVV10's own forces, to 0.03 eV/Å unless a doubt says otherwise, by our optimiser, in which a learned potential only chooses the next point. Each energy is then a single point with a search for lower electronic states, magnetic ones included. That search keeps the metal's magnetic order.", "search": "Paths were searched with the potential PET-MAD (PET-MAD-S 1.6, learned from r²SCAN without spin), with D3(BJ) added. From 2 choices of reacting atoms it relaxed 382 poses with the bonds half made, tried to climb from 9 of them to saddles, and drove the bonds from 40 other starts, and found 39 paths, repeats included. The choices were of these sorts: with F pulled along the terrace; with F pulled off the terrace. 6 of the lowest paths were then tried in DFT. Each saddle has a negative curvature in DFT, and was followed down on both sides. A lower path, or another reaction altogether, may exist. Beside those counts, a second search from 46 new starts, with another learned potential, offered DFT one further path. A further search with the first potential set a terrace's F down all around the group, and pulled it in from 4 places where it came to rest. That gave no path, or none that looked clearly better, for DFT to follow. The path from those searches leaves out a move of over 1 Å on the terrace. So a learned potential tried 264 hops, turns and uptakes, in search of a whole route, with any minima that the terrace's symmetry or an exchange of like atoms relates taken as one. DFT sized 1 route, by a few steps of relaxation at new minima, and across the proposed modes of new saddles. The record gives the best that DFT then followed, with each saddle converged and followed down on both sides. Not every saddle's vibrations were calculated, and at those without, only a few directions were tested for a second negative curvature.", "zero_point_terms": "They are harmonic, from the vibrations of 9 atoms at and around the reacting bonds, with all the others held.", "warnings": "The optimiser's points go through the program's interface for dynamics, which can warn of a trajectory's energy whenever the search jumps to an unrelated structure. A real change of electronic state at a given structure shows against its single point, and is then listed as a doubt."}, "known_errors": ["This sort of step hasn't been checked against measurements. In a related check of 14 measured bonds of H, O, Cl and I atoms to metals, r²SCAN+rVV10 overbound by a mean 12% (28% in the four with a halogen), where RPBE erred by 5%.", "In 25 such steps whose site and path were searched again, from other seeds and harder, the barrier moved by a mean 0.09 eV (16%). It fell by 0.1 to 0.2 eV in four, and rose by 0.1 to 0.5 eV in six. ", "Energies are electronic ones, extrapolated to no smearing, with no zero-point, thermal or entropy terms and no spin–orbit coupling. They hold for this slab and coverage, and the slab's size wasn't varied for this case.", "The adatom stands for one that a step edge, an ion or earlier etching has supplied, and the cost of making it isn't included. Real metals often etch through a thicker reacted layer, or as dimers and trimers, which weren't calculated."], "doubts": ["The leaving molecule has an open shell, for which semilocal DFT without spin–orbit coupling is less sure. That bears only on the energies to the gas."], "reacting_bonds": {"mechanism_searched": "The adatom binds one more F, which may also stay bound to the terrace. The path ends at the adsorbed NiF₂, if that has a minimum, and the desorption is then given only as an energy.", "bonds_to_form": ["Ni65–F67"], "bonds_free_to_break_or_stay": ["Ni52–F67", "Ni63–F67", "Ni64–F67"]}, "outcome": "Three saddles were found on the path. The step's largest rise is from the path's end to the products apart. The barrier's saddle is that of the approach across the terrace, with the new bond's atoms still 3.7 Å apart. The new bond forms over another saddle than the barrier's, which r²SCAN+rVV10 puts at +0.25 eV from the surface before the step. At the path's end the new ligand is on 1 terrace atom.", "values": [{"quantity": "barrier", "definition": "The energy of saddle 2 less that of the surface before the step. It's the path's largest rise from a minimum to a later saddle.", "eV": {"r²SCAN+rVV10": 0.27, "rev-vdW-DF2": 0.05, "RPBE": -0.01}, "agreement": "The slab's 2 methods with dispersion span 0.22 eV, or 81% of r²SCAN+rVV10's value.", "zero_point_term_to_add_eV": {"r²SCAN+rVV10": -0.02}}, {"quantity": "reverse barrier", "definition": "The energy of saddle 2 less that of the path's end. It's the largest such rise on the way back from the path's end, from a minimum that has the new bond, and before any clearly lower one that lacks it.", "eV": {"r²SCAN+rVV10": 0.57, "rev-vdW-DF2": 0.79, "RPBE": 0.76}, "agreement": "The slab's 2 methods with dispersion span 0.22 eV, or 39% of r²SCAN+rVV10's value.", "zero_point_term_to_add_eV": {"r²SCAN+rVV10": -0.02}}, {"quantity": "largest rise", "definition": "Each method's own largest rise from one state to a later one, between the reactants and the products, among the states that it calculated. In r²SCAN+rVV10 it's from the path's end to the products apart.", "eV": {"r²SCAN+rVV10": 2.72, "rev-vdW-DF2": 2.34, "RPBE": 1.31}, "agreement": "The slab's 2 methods with dispersion span 0.38 eV, or 14% of r²SCAN+rVV10's value.", "zero_point_term_to_add_eV": {"r²SCAN+rVV10": -0.04}}, {"quantity": "reaction energy", "definition": "The energy of the products apart less that of the surface before the step. It's negative where the step releases energy. The surface after is the lowest of 3 relaxed forms.", "eV": {"r²SCAN+rVV10": 2.42, "rev-vdW-DF2": 1.59, "RPBE": 0.54}, "agreement": "The slab's 2 methods with dispersion agree on the sign, and span 0.83 eV, or 34% of r²SCAN+rVV10's value. RPBE, without dispersion, has the same sign as r²SCAN+rVV10.", "zero_point_term_to_add_eV": {"r²SCAN+rVV10": -0.03}}, {"quantity": "reaction energy before anything leaves", "definition": "The energy of the path's end less that of the surface before the step. The path's end may not be the adsorbed product's lowest form.", "eV": {"r²SCAN+rVV10": -0.3, "rev-vdW-DF2": -0.74, "RPBE": -0.77}, "zero_point_term_to_add_eV": {"r²SCAN+rVV10": 0.01}}, {"quantity": "desorption energy of what leaves", "definition": "The energy of the products apart less that of the path's end. It includes the surface's relaxation afterwards, and no barrier to it was searched for. The path's end may not be the adsorbed product's lowest form.", "eV": {"r²SCAN+rVV10": 2.72, "rev-vdW-DF2": 2.34, "RPBE": 1.31}, "agreement": "The slab's 2 methods with dispersion agree on the sign, and span 0.38 eV, or 14% of r²SCAN+rVV10's value. RPBE, without dispersion, has the same sign as r²SCAN+rVV10.", "zero_point_term_to_add_eV": {"r²SCAN+rVV10": -0.04}}, {"quantity": "reaction energy to the lowest adsorbed product found", "definition": "The energy of the lowest adsorbed product of a separate search, to which no path is given, less that of the surface before the step. In it the adatom is on 4 terrace atoms, and has F at 1.83 Å (on 1 terrace atom) and F at 1.83 Å (on 1 terrace atom).", "eV": {"r²SCAN+rVV10": -0.42, "rev-vdW-DF2": -0.86, "RPBE": -0.9}, "zero_point_term_to_add_eV": {"r²SCAN+rVV10": 0.01}}, {"quantity": "desorption energy from the lowest adsorbed product found", "definition": "The energy of the products apart less that of this adsorbed product. No barrier to it was searched for.", "eV": {"r²SCAN+rVV10": 2.84, "rev-vdW-DF2": 2.45, "RPBE": 1.43}, "agreement": "The slab's 2 methods with dispersion agree on the sign, and span 0.39 eV, or 14% of r²SCAN+rVV10's value. RPBE, without dispersion, has the same sign as r²SCAN+rVV10.", "zero_point_term_to_add_eV": {"r²SCAN+rVV10": -0.04}}], "rate_constants": {"about": "log₁₀ of rates in s⁻¹ over one saddle at one site, by harmonic transition-state theory. Each takes its method's energies, and r²SCAN+rVV10's quantum vibrations of the atoms that the zero-point terms cover, with those under 50 cm⁻¹ raised to that. The spread is that of the methods with dispersion. It isn't the whole error, since tunnelling, other paths, anharmonic motion and the other atoms' entropy are left out. None is given where a barrier is too low for the theory, or from a molecule that the method binds by under 3kT. They haven't been checked against measurements, and aren't rates of growth or etching.", "tables": [{"of": "From the surface before the step over saddle 2. The products lie above this saddle, so the whole step can be far slower.", "rates": [{"celsius": 25, "log10_per_second": {"r²SCAN+rVV10": 8.2, "rev-vdW-DF2": null, "RPBE": null}}, {"celsius": 250, "log10_per_second": {"r²SCAN+rVV10": 10.2, "rev-vdW-DF2": null, "RPBE": null}}, {"celsius": 600, "log10_per_second": {"r²SCAN+rVV10": 11.2, "rev-vdW-DF2": null, "RPBE": null}}]}, {"of": "Backwards from the path's end over saddle 2.", "rates": [{"celsius": 25, "log10_per_second": {"r²SCAN+rVV10": 3.3, "rev-vdW-DF2": 0.3, "RPBE": 0.8}, "spread_in_decades": 3.0}, {"celsius": 250, "log10_per_second": {"r²SCAN+rVV10": 7.4, "rev-vdW-DF2": 5.7, "RPBE": 6.0}, "spread_in_decades": 1.7}, {"celsius": 600, "log10_per_second": {"r²SCAN+rVV10": 9.6, "rev-vdW-DF2": 8.6, "RPBE": 8.8}, "spread_in_decades": 1.0}]}]}, "notes": ["In the surface after the step the other adsorbed F atoms are in the lowest arrangement that was relaxed for this record, so the energies to the gas include their rearranging."], "states": {"about": "All of these are r²SCAN+rVV10's, unless a key names another method. An atom's number is its place in the cell, and a bonded neighbour is any atom within about 1.3 times the sum of the covalent radii, which at a saddle can be a mere contact. Energies count from the surface before the step, with any arriving gas far away. An imaginary wavenumber is from DFT's curvature along a direction that the optimiser's model gave, so its size is a lower limit. Atoms' moments are Hirshfeld's. Where a molecule has no bound empty level, its LUMO is a state of its box. A d band's centre is taken from 10 eV below the Fermi level to 5 eV above. The dipole is the whole cell's, and is positive where its positive end is on top.", "in_order": [{"state": "the surface before the step", "is": "a minimum", "energy_eV": 0.0, "lengths_Å": {"Ni65–F67": 4.47, "Ni52–F67": 3.94, "Ni63–F67": 1.98, "Ni64–F67": 3.06}, "bonded_neighbours_Å": {"Ni52": "10 Ni at 2.38 to 2.74", "Ni63": "F67 1.98, 9 Ni at 2.38 to 2.56", "Ni64": "9 Ni at 2.38 to 2.48", "Ni65": "F66 1.86, Ni49 2.27, Ni53 2.28, Ni54 2.73, Ni52 2.74", "F67": "Ni59 1.96, Ni63 1.98, Ni58 2.05"}, "bader_charges_e": {"Ni52": -0.04, "Ni63": 0.23, "Ni64": 0.03, "Ni65": 0.53, "F67": -0.67}, "moments_muB": {"cell": 51.64, "Ni52": 0.72, "Ni63": 0.87, "Ni64": 0.78, "Ni65": 1.17, "F67": 0.09}, "work_function_eV": 5.48, "d_band_centres_from_the_fermi_level_eV": {"Ni52": -1.86, "Ni63": -2.0, "Ni64": -1.89, "Ni65": -1.75}, "cell's_moment_by_method_muB": {"r²SCAN+rVV10": 51.6, "rev-vdW-DF2": 43.9, "RPBE": 44.8}, "dipole_e_Å": -0.24}, {"state": "the path's start", "is": "a minimum", "energy_eV": 0.0, "lengths_Å": {"Ni65–F67": 4.47, "Ni52–F67": 3.94, "Ni63–F67": 1.98, "Ni64–F67": 3.06}}, {"state": "saddle 1", "is": "a saddle", "energy_eV": 0.18, "lengths_Å": {"Ni65–F67": 4.68, "Ni52–F67": 3.49, "Ni63–F67": 1.96, "Ni64–F67": 2.45}, "angles_deg": {"Ni52–F67–Ni65": 35, "Ni63–F67–Ni65": 77, "Ni64–F67–Ni65": 51}, "imaginary_wavenumber_per_cm": 79, "bonded_neighbours_Å": {"Ni52": "10 Ni at 2.37 to 2.73", "Ni63": "F67 1.96, 9 Ni at 2.39 to 2.54", "Ni64": "9 Ni at 2.39 to 2.50", "Ni65": "F66 1.86, Ni53 2.27, Ni49 2.28, Ni52 2.73, Ni54 2.73", "F67": "Ni59 1.94, Ni63 1.96"}, "bader_charges_e": {"Ni52": -0.05, "Ni63": 0.25, "Ni64": 0.13, "Ni65": 0.53, "F67": -0.68}, "moments_muB": {"cell": 51.76, "Ni52": 0.72, "Ni63": 0.88, "Ni64": 0.87, "Ni65": 1.16, "F67": 0.06}, "work_function_eV": 5.55, "dipole_e_Å": -0.27, "other_bonds_since_the_reactants": "Ni58–F67 parted"}, {"state": "intermediate 1", "is": "a minimum", "energy_eV": 0.14, "lengths_Å": {"Ni65–F67": 4.35, "Ni52–F67": 3.28, "Ni63–F67": 2.03, "Ni64–F67": 2.06}, "other_bonds_since_the_reactants": "Ni58–F67 parted"}, {"state": "saddle 2", "is": "a saddle", "energy_eV": 0.27, "lengths_Å": {"Ni65–F67": 3.75, "Ni52–F67": 2.7, "Ni63–F67": 1.94, "Ni64–F67": 1.95}, "angles_deg": {"Ni52–F67–Ni65": 47, "Ni63–F67–Ni65": 110, "Ni64–F67–Ni65": 75}, "imaginary_wavenumber_per_cm": 95, "bonded_neighbours_Å": {"Ni52": "10 Ni at 2.36 to 2.77", "Ni63": "F67 1.94, 9 Ni at 2.39 to 2.49", "Ni64": "F67 1.95, 9 Ni at 2.39 to 2.48", "Ni65": "F66 1.86, Ni53 2.26, Ni49 2.28, Ni54 2.69, Ni52 2.77", "F67": "Ni63 1.94, Ni64 1.95"}, "bader_charges_e": {"Ni52": 0.02, "Ni63": 0.25, "Ni64": 0.26, "Ni65": 0.54, "F67": -0.68}, "moments_muB": {"cell": 51.9, "Ni52": 0.75, "Ni63": 0.88, "Ni64": 0.88, "Ni65": 1.17, "F67": 0.07}, "work_function_eV": 5.54, "dipole_e_Å": -0.27, "other_bonds_since_the_reactants": "Ni58–F67 and Ni59–F67 parted"}, {"state": "intermediate 2", "is": "a minimum", "energy_eV": 0.1, "lengths_Å": {"Ni65–F67": 3.29, "Ni52–F67": 2.04, "Ni63–F67": 1.98, "Ni64–F67": 2.01}, "other_bonds_since_the_reactants": "Ni58–F67 and Ni59–F67 parted"}, {"state": "saddle 3", "is": "a saddle", "energy_eV": 0.25, "lengths_Å": {"Ni65–F67": 2.47, "Ni52–F67": 2.02, "Ni63–F67": 2.29, "Ni64–F67": 2.04}, "angles_deg": {"Ni52–F67–Ni65": 68, "Ni63–F67–Ni65": 138, "Ni64–F67–Ni65": 98}, "imaginary_wavenumber_per_cm": 171, "bonded_neighbours_Å": {"Ni52": "F67 2.02, 10 Ni at 2.37 to 2.55", "Ni63": "9 Ni at 2.42 to 2.48", "Ni64": "F67 2.04, 9 Ni at 2.42 to 2.49", "Ni65": "F66 1.86, Ni49 2.26, Ni53 2.39, Ni52 2.55", "F67": "Ni52 2.02, Ni64 2.04"}, "bader_charges_e": {"Ni52": 0.19, "Ni63": 0.16, "Ni64": 0.23, "Ni65": 0.64, "F67": -0.71}, "moments_muB": {"cell": 51.44, "Ni52": 0.88, "Ni63": 0.87, "Ni64": 0.88, "Ni65": 1.12, "F67": 0.09}, "work_function_eV": 5.4, "dipole_e_Å": -0.21, "other_bonds_since_the_reactants": "Ni58–F67 and Ni59–F67 parted"}, {"state": "the path's end", "is": "a minimum", "energy_eV": -0.3, "lengths_Å": {"Ni65–F67": 1.83, "Ni52–F67": 1.97, "Ni63–F67": 3.43, "Ni64–F67": 3.25}, "bonded_neighbours_Å": {"Ni52": "F67 1.97, 9 Ni at 2.42 to 2.57", "Ni63": "9 Ni at 2.37 to 2.47", "Ni64": "9 Ni at 2.37 to 2.46", "Ni65": "F67 1.83, F66 1.83, Ni49 2.34, Ni53 2.34", "F67": "Ni65 1.83, Ni52 1.97"}, "bader_charges_e": {"Ni52": 0.28, "Ni63": 0.02, "Ni64": 0.02, "Ni65": 0.77, "F67": -0.69}, "moments_muB": {"cell": 51.45, "Ni52": 0.89, "Ni63": 0.81, "Ni64": 0.82, "Ni65": 0.88, "F67": 0.02}, "work_function_eV": 5.58, "dipole_e_Å": -0.28, "other_bonds_since_the_reactants": "Ni58–F67 and Ni59–F67 parted"}, {"state": "the surface after the step", "is": "a minimum", "bonded_neighbours_Å": {"Ni52": "F68 2.02, 9 Ni at 2.39 to 2.52", "Ni63": "F68 2.02, 9 Ni at 2.38 to 2.52", "Ni64": "F68 2.00, 9 Ni at 2.39 to 2.51"}, "bader_charges_e": {"Ni52": 0.2, "Ni63": 0.2, "Ni64": 0.21}, "moments_muB": {"cell": 50.32, "Ni52": 0.85, "Ni63": 0.85, "Ni64": 0.84}, "work_function_eV": 5.51, "cell's_moment_by_method_muB": {"r²SCAN+rVV10": 50.3, "rev-vdW-DF2": 42.4, "RPBE": 43.2}, "dipole_e_Å": -0.25}, {"state": "the leaving gas", "is": "a molecule of NiF₂", "lengths_Å": {"Ni65–F67": 1.7}, "bonded_neighbours_Å": {"Ni65": "F67 1.70, F66 1.70", "F67": "Ni65 1.70"}, "bader_charges_e": {"Ni65": 1.26, "F67": -0.63}, "moments_muB": {"molecule": 2.0, "Ni65": 1.64, "F66": 0.18, "F67": 0.18}, "homo_lumo_gap_eV": {"r²SCAN+rVV10": 2.19}}]}, "structures": {"about": "Positions in Å of the reacting groups and the atoms that hold them, with the vacuum along +z. The minima and saddles are r²SCAN+rVV10's. The slab is periodic in its plane, so two bonded atoms may be printed a cell apart.", "the path's start": "Ni49 -0.02 5.63 11.91; Ni52 1.22 3.58 12.00; Ni53 2.44 5.62 11.90; Ni54 1.21 7.74 12.09; Ni58 3.63 7.78 12.11; Ni59 -2.50 1.45 12.00; Ni63 0.03 1.49 12.05; Ni64 -1.19 3.55 11.94; Ni65 1.21 5.62 13.82; F66 1.21 7.47 14.06; F67 -1.27 0.87 13.41", "saddle 1": "Ni49 -0.02 5.63 11.91; Ni52 1.24 3.58 11.98; Ni53 2.44 5.62 11.89; Ni54 1.24 7.75 12.11; Ni58 3.63 7.78 11.97; Ni59 -2.46 1.43 12.02; Ni63 0.01 1.48 12.03; Ni64 -1.18 3.54 11.97; Ni65 1.24 5.60 13.81; F66 1.23 7.45 14.08; F67 -1.24 1.65 13.52", "saddle 2": "Ni49 -0.01 5.65 11.92; Ni52 1.26 3.59 11.99; Ni53 2.45 5.63 11.89; Ni54 1.25 7.76 12.12; Ni58 3.64 7.81 11.97; Ni59 -2.48 1.40 11.96; Ni63 -0.01 1.45 12.01; Ni64 -1.21 3.52 12.02; Ni65 1.26 5.68 13.81; F66 1.21 7.51 14.10; F67 -0.64 2.46 13.55", "saddle 3": "Ni49 -0.03 5.68 11.86; Ni52 1.27 3.56 12.05; Ni53 2.43 5.62 11.93; Ni54 1.25 7.73 12.16; Ni58 3.64 7.82 12.01; Ni59 -2.47 1.39 11.95; Ni63 -0.01 1.44 12.01; Ni64 -1.22 3.53 12.02; Ni65 1.02 5.36 13.84; F66 1.21 7.19 14.09; F67 0.03 3.10 13.57", "the path's end": "Ni49 -0.01 5.65 11.93; Ni52 1.22 3.53 12.13; Ni53 2.42 5.64 11.92; Ni54 1.25 7.77 12.08; Ni58 3.64 7.83 11.99; Ni59 -2.44 1.42 11.95; Ni63 -0.02 1.45 11.95; Ni64 -1.21 3.51 11.94; Ni65 1.22 5.66 13.93; F66 1.21 7.48 14.02; F67 1.22 3.84 14.08"}, "run_times": ["search for an adatom's site with the learned potential PET-MAD and D3(BJ), 2 runs (70 atoms): 406 to 408 s each on 16 vCPUs (AMD EPYC, Intel Xeon).", "r²SCAN+rVV10 relaxation, with the learned potential PET-MAD choosing the steps, 13 runs (67 to 70 atoms): 556 to 1,803 s each on 16 vCPUs (AMD EPYC, AMD EPYC 9755, Intel Xeon, Intel Xeon 6975P-C).", "r²SCAN+rVV10 single point, with a search for lower electronic states, 21 runs (67 to 70 atoms): 544 to 1,590 s each on 16 vCPUs (AMD EPYC, AMD EPYC 9755, Intel Xeon, Intel Xeon 6975P-C, Intel Xeon Platinum 8259CL, Intel Xeon Platinum 8488C).", "r²SCAN+rVV10 relaxations of a molecule in the DFT code, from several shapes and spins (3 atoms): 1,882 s on 8 vCPUs (Intel Xeon).", "starts for a second search with the learned potential PET-MAD and D3(BJ), 2 runs (70 atoms): 239 to 249 s each on 8 vCPUs (AMD EPYC).", "searches for saddles and their ends with a learned potential, and not DFT, 7 runs (70 atoms): 18 to 37 s each on one shared H100.", "single points on a second search's paths with the learned potential PET-MAD and D3(BJ), 2 runs (70 atoms): 34 to 36 s each on 4 vCPUs (Intel Xeon).", "search for the step's paths with the learned potential PET-MAD and D3(BJ), 2 runs (70 atoms): 1,463 to 2,378 s each on 16 vCPUs (AMD EPYC).", "r²SCAN+rVV10 search for saddles and their ends in the DFT code, with the learned potential PET-MAD choosing the steps, 2 runs (70 atoms): 11,526 to 41,492 s each on 16 vCPUs (AMD EPYC, AMD EPYC 9755).", "relaxations with the learned potential PET-MAD and D3(BJ) (67 atoms): 297 s on 8 vCPUs (AMD EPYC).", "r²SCAN+rVV10 relaxation of a molecule in the DFT code, with the learned potential PET-MAD choosing the steps, 2 runs (3 atoms): 85 to 156 s each on 8 vCPUs (AMD EPYC, AMD EPYC 9755).", "r²SCAN+rVV10 single point of a molecule in the DFT code, with a search for lower electronic states, 2 runs (3 atoms): 45 to 106 s each on 8 vCPUs (AMD EPYC, AMD EPYC 9755).", "rev-vdW-DF2 single point of a molecule in the DFT code, with a search for lower electronic states (3 atoms): 24 s on 8 vCPUs (AMD EPYC 9755).", "RPBE single point of a molecule in the DFT code, with a search for lower electronic states (3 atoms): 18 s on 8 vCPUs (AMD EPYC 9755).", "rev-vdW-DF2 single point, with a search for lower electronic states, 2 runs (70 atoms): 226 to 446 s each on 16 vCPUs (Intel Xeon 6975P-C, Intel Xeon Platinum 8375C).", "RPBE single point, with a search for lower electronic states, 2 runs (70 atoms): 279 to 290 s each on 16 vCPUs (AMD EPYC 9755, Intel Xeon 6975P-C).", "rev-vdW-DF2 single points on 3 structures in the DFT code, with a search for lower electronic states (70 atoms): 810 s on 16 vCPUs (Intel Xeon 6975P-C).", "RPBE single points on 3 structures in the DFT code, with a search for lower electronic states (70 atoms): 1,078 s on 16 vCPUs (Intel Xeon Platinum 8488C).", "r²SCAN+rVV10 force constants by finite differences in the DFT code, 7 runs (67 to 70 atoms): 2,967 to 6,327 s each on 16 vCPUs (AMD EPYC 9755, Intel Xeon 6975P-C, Intel Xeon Platinum 8375C, Intel Xeon Platinum 8488C).", "r²SCAN+rVV10 force constants by finite differences in the DFT code (3 atoms): 267 s on 8 vCPUs (AMD EPYC 9755).", "search for paths from an adatom's other sides with the learned potential PET-MAD and D3(BJ) (70 atoms): 1,843 s on 16 vCPUs (Intel Xeon).", "relaxations with a learned potential, and not DFT (70 atoms): 1 s on one shared H100.", "r²SCAN+rVV10 rough relaxation of a proposed saddle across its mode in the DFT code, with the learned potential PET-MAD choosing the steps, 3 runs (70 atoms): 951 to 1,077 s each on 16 vCPUs (AMD EPYC 9755).", "r²SCAN+rVV10 rough relaxation of a proposed minimum in the DFT code, with the learned potential PET-MAD choosing the steps, 2 runs (70 atoms): 976 to 1,040 s each on 16 vCPUs (AMD EPYC 9755).", "rev-vdW-DF2 single points on 5 structures in the DFT code, with a search for lower electronic states (70 atoms): 1,658 s on 16 vCPUs (AMD EPYC 9755).", "RPBE single points on 5 structures in the DFT code, with a search for lower electronic states (70 atoms): 1,716 s on 16 vCPUs (AMD EPYC 9755)."]}